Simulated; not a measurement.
{"formula": "CsCrO3Cl", "space_group": "Pnma", "property": "refractive index and optical absorption", "method": {"name": "r²SCAN by independent particles, moved to HSE06's gap, without excitons, local fields, phonons or spin–orbit coupling", "program": "dft", "known_error": "In our tests on 54 crystals with direct gaps over 1.2 eV, it missed the refractive index measured below the gap by 3% on average, while Abbe numbers were about a quarter too high, and absorption near the edge was often only half the measured."}, "notes": ["The chromate ion also absorbs light below this gap, by an excitation within the ion, so the gap is no edge of absorption. The onsets and the Abbe number are then too high, and the index too low.", "The onsets share the error of HSE06's gap. We have no test on chromates, and in our tests on 35 oxides of other early transition metals with wide gaps, HSE06 lay 1.0 eV above the measured edge of absorption on average.", "The remaining notes are on the crystal's structure and ground state.", "In a chromate or an alkali metal's vanadate, the gap in r²SCAN can be too wide, as four were by 15 to 23% in our tests."], "values": {"refractive_index_at_long_wavelengths": 1.83, "electronic_permittivity": 3.34, "refractive_index_at_589_nm": 1.88, "refractive_index_at_589_nm_by_polarisation": {"along a": 1.9, "along b": 1.91, "along c": 1.82}, "birefringence_at_long_wavelengths": 0.085, "birefringence_at_589_nm": 0.093, "abbe_number": 23, "onset_of_direct_absorption_at_1_per_μm_eV": 4.44, "onset_above_band_gap_eV": 0.05, "onset_of_direct_absorption_at_10_per_μm_eV": 4.57, "direct_absorption_at_589_nm_per_μm": 0, "efficiency_of_an_ideal_solar_cell_0.5_μm_thick_by_direct_absorption_percent": 0.0}, "structure": {"cell": {"a": 9.88, "b": 6.018, "c": 8.779}, "sites": [["Cs", "4c", 0.2086, 0.25, 0.1171], ["Cr", "4c", 0.0166, 0.25, 0.7363], ["Cl", "4c", 0.1084, 0.25, 0.5101], ["O", "4c", 0.3558, 0.25, 0.7834], ["O", "8d", 0.0643, 0.0312, 0.8249]], "relaxed_in": "r²SCAN", "starting_structure": "a calculated one from the Materials Project"}, "ground_state": {"method": "r²SCAN", "program": "dft", "energy_above_hull_meV_per_atom": 0, "magnetic_order": "none"}, "notes_on_the_results": {"notes": ["Every transition is moved up by 1.28 eV, which makes the least direct gap 4.41 eV, as in HSE06. That is also its band gap, to within 0.02 eV.", "The transition across r²SCAN's least direct gap, at Γ, is forbidden or nearly so: its Kane energy 2|p|²/m is under 0.01 eV. The first transition at that point whose mean Kane energy is 1 eV or more lies 0.75 eV higher.", "The polarisations' onsets lie close together: their spread, from where one reaches 1 per μm to where all do, is 0.06 eV.", "Up to 11 eV, the mean ε₂, smoothed, has 9 peaks, of which the lowest in energy and the most prominent are 4.3 at 5.1 eV, 3.5 at 6.2 eV, 6.0 at 7.6 eV and 4.5 at 8.3 eV."]}, "run_times": {"this_property": ["HSE06 single point with band energies (24 atoms, 12 k-points, bands at 6 k-points): 37 s on 16 vCPUs (AMD EPYC).", "r²SCAN single point with independent-particle optics, 2 runs (24 atoms, 54 k-points): 42 s (1 k-point for the optics, 65 empty bands) and 18 min (118 empty bands) on 4 vCPUs (AMD EPYC).", "Together these used 85 vCPU-minutes."]}}